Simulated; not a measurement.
{"material": "amorphous Lu₀.₆Ta₀.₄O₁.₉ on monolayer WSe₂", "family": "amorphous insulators on monolayer channels", "design": {"channel": "WSe2", "host": "Lu", "guest": "Ta", "share": 0.4, "nitrogen": 0}, "what": "one periodic stack of amorphous Lu₀.₆Ta₀.₄O₁.₉ and monolayer WSe₂, with two interfaces", "formula": "Lu24Ta16W12H8O80Se24", "method": "A stack is periodic, with one perfect trigonal prismatic sheet of 12 formula units between the two faces of a film of the insulator. The film was melted and quenched alone by the learned potential PET-MAD, with every mass set to 25 u, and four hydrogens on each face, which extra anions balance (two H₂O in an oxide). Restraints kept it within 21 Å, the anions apart, and each hydrogen on an anion near its face. That potential, with D3's dispersion, laid the sheet on the film and set the stack's height. Then r²SCAN+rVV10 relaxed its atoms for up to about eight steps at Γ, and r²SCAN at one other k-point lined up the sheet and the film's middle by the potentials at their atoms. The insulator's edges are medians over 6 cells of the glass alone, which PET-MAD quenched and r²SCAN relaxed. They are from PBE0 with 1/ε∞ of exact exchange, in one snapshot of PET-MAD's zero-point and 300 K vibrations. The sheet is cut from the 2H crystal, as r²SCAN+rVV10 relaxes that. Its edges are the free sheet's in HSE06, each moved as spin–orbit coupling moves r²SCAN's. The code is our DFT code, but for the crystal, the spin–orbit shifts and the glass's ε∞, which are VASP's.", "check_against_measurements": {"summary": "This method failed its check, against 20 barriers for holes by photoemission on MoS₂ and WS₂ of one or more layers. A change of insulator was 1.31 eV off (root mean square), where 0.5 was allowed and predicting no change gives 1.28. The values were 1.0 eV off, and the worst, one each of TiO₂ and ZnO, 2.5 eV. Three changes of channel on silica were 0.95 eV off, against 0.57. Six conduction edges by internal photoemission were from 0.4 eV too low to 1.4 eV too high. These figures are from before hydrogen was tethered to the anions in the melt. The channel's gap, which the barrier for electrons subtracts, is unchecked, as are the density, the permittivity and the bonds.", "properties": {}}, "caveats": ["The barriers rest on the dipoles of the film's faces, which the potential and the assumed amount of hydrogen set, and the standard errors leave that out. The potential feels no long-range field, and nothing keeps a film unpolarised. So a stack's barriers are for the film's middle, between faces whose own can differ by 2 eV. An insulator that is grown on a sheet may meet it quite differently, and its screening of the sheet's gap isn't included.", "A stack has a gap if r²SCAN gives it over 0.3 eV at its one k-point. The others are averaged in, and the mean is unsound if they are the majority.", "By our own rule, a cell is partly crystallised if its cations' strongest Bragg peak is over half a perfect crystal's. Glassy ones have 0.15 to 0.4 of it, and some lie between.", "The hybrid's gaps of these glasses can miss those of real films by about 2 eV either way. Silica's is 9.9 eV against a measured 8.9 (Afanas'ev and Stesmans, 2000).", "The quick quench leaves defects in some films, such as molecules of water, or silicon with under four anions."], "this_stack": {"electron_barrier_ev": 0.79, "hole_barrier_ev": 3.391, "r2scan_gap_at_one_k_point_ev": 1.979}, "mean_of_all_stacks": {"electron_barrier_ev": 1.62, "hole_barrier_ev": 2.561, "percent_with_a_gap": 100.0}, "partly_crystallised": false, "strongest_bragg_peak_of_the_cations": 0.287, "closest_pair_across_without_hydrogen": {"atoms": "Se–O", "angstrom": 3.09}, "hydrogens_on_no_anion": 0, "oxygens_with_two_or_more_hydrogens": 0, "quench_ps": 13.8, "structure_from_learned_potential": {"lattice_angstrom": [[11.424, 0.0, 0.0], [-5.712, 9.894, 0.0], [0.0, 0.0, 25.53]], "sites_fractional": [["W", 0.1867, 0.6796, 0.0559], ["Se", 0.8517, 0.3467, 0.9904], ["Se", 0.8525, 0.3463, 0.1208], ["W", 0.3534, 0.0146, 0.0565], ["Se", 0.0182, 0.68, 0.992], ["Se", 0.0199, 0.6808, 0.1201], ["W", 0.1855, 0.18, 0.0558], ["Se", 0.8517, 0.8454, 0.9911], ["Se", 0.8521, 0.8467, 0.1213], ["W", 0.3517, 0.5126, 0.0555], ["Se", 0.0185, 0.1784, 0.9903], ["Se", 0.0188, 0.1802, 0.121], ["W", 0.5198, 0.8467, 0.0561], ["Se", 0.1853, 0.5134, 0.9901], ["Se", 0.1849, 0.5123, 0.1207], ["W", 0.518, 0.3463, 0.0561], ["Se", 0.1868, 0.0134, 0.9914], ["Se", 0.1861, 0.0142, 0.1212], ["W", 0.6847, 0.6793, 0.0564], ["Se", 0.3521, 0.3459, 0.9902], ["Se", 0.3515, 0.3466, 0.1212], ["W", 0.8522, 0.013, 0.0559], ["Se", 0.5195, 0.68, 0.9908], ["Se", 0.5175, 0.679, 0.1212], ["W", 0.6855, 0.1798, 0.0558], ["Se", 0.3538, 0.8482, 0.9918], ["Se", 0.3524, 0.8462, 0.1213], ["W", 0.8504, 0.5119, 0.0561], ["Se", 0.5189, 0.1803, 0.9908], ["Se", 0.5198, 0.1808, 0.1214], ["W", 0.0191, 0.8483, 0.0561], ["Se", 0.6845, 0.5128, 0.9913], ["Se", 0.6845, 0.5126, 0.1213], ["W", 0.0186, 0.3457, 0.0553], ["Se", 0.686, 0.0131, 0.9906], ["Se", 0.6859, 0.0135, 0.1211], ["O", 0.4447, 0.416, 0.7463], ["O", 0.8802, 0.71, 0.4889], ["O", 0.4964, 0.4291, 0.6306], ["O", 0.1091, 0.6922, 0.495], ["O", 0.3025, 0.8272, 0.3862], ["Lu", 0.7669, 0.4795, 0.5175], ["Ta", 0.2835, 0.9727, 0.3999], ["Lu", 0.0659, 0.247, 0.4944], ["O", 0.3354, 0.3598, 0.3343], ["Ta", 0.2421, 0.9407, 0.6471], ["O", 0.9805, 0.2266, 0.4143], ["Lu", 0.9473, 0.4356, 0.7552], ["O", 0.6212, 0.5462, 0.518], ["O", 0.3116, 0.2516, 0.5572], ["O", 0.3349, 0.5163, 0.8109], ["Lu", 0.3184, 0.4374, 0.5965], ["O", 0.0873, 0.8742, 0.413], ["O", 0.907, 0.2157, 0.7517], ["Lu", 0.2091, 0.6344, 0.8219], ["O", 0.7484, 0.8174, 0.5577], ["O", 0.2387, 0.3697, 0.6727], ["O", 0.7133, 0.6542, 0.4097], ["O", 0.8576, 0.1205, 0.5309], ["Lu", 0.3646, 0.7806, 0.715], ["O", 0.2368, 0.6009, 0.5929], ["O", 0.049, 0.4154, 0.8296], ["O", 0.4431, 0.6422, 0.7083], ["O", 0.2134, 0.0992, 0.6564], ["Ta", 0.7936, 0.0016, 0.5842], ["O", 0.8394, 0.9491, 0.3381], ["O", 0.5961, 0.8188, 0.3714], ["O", 0.8332, 0.4518, 0.4401], ["O", 0.5845, 0.0811, 0.8221], ["O", 0.0326, 0.6433, 0.7875], ["Ta", 0.4179, 0.7653, 0.5788], ["Lu", 0.9287, 0.7173, 0.722], ["O", 0.2523, 0.4594, 0.5158], ["O", 0.2255, 0.2814, 0.4372], ["O", 0.5402, 0.693, 0.4724], ["Lu", 0.4174, 0.1487, 0.5432], ["Ta", 0.1307, 0.1063, 0.5855], ["Lu", 0.6159, 0.6516, 0.7465], ["O", 0.9126, 0.5151, 0.3483], ["Ta", 0.0426, 0.249, 0.8227], ["O", 0.1718, 0.2484, 0.8666], ["O", 0.8604, 0.5134, 0.6974], ["O", 0.4874, 0.6535, 0.5922], ["O", 0.748, 0.7057, 0.6844], ["O", 0.8533, 0.537, 0.2288], ["Ta", 0.1954, 0.3588, 0.3769], ["O", 0.8097, 0.9089, 0.4515], ["O", 0.8898, 0.7466, 0.3337], ["O", 0.7536, 0.6049, 0.7837], ["O", 0.3522, 0.8446, 0.6319], ["O", 0.5493, 0.4005, 0.8593], ["O", 0.4636, 0.1187, 0.3777], ["O", 0.9536, 0.0066, 0.6181], ["Ta", 0.8769, 0.4471, 0.6313], ["O", 0.9749, 0.4748, 0.5623], ["Lu", 0.7268, 0.0443, 0.7862], ["Lu", 0.9135, 0.6673, 0.4068], ["O", 0.5614, 0.9616, 0.7236], ["O", 0.4981, 0.3493, 0.4184], ["O", 0.4364, 0.1111, 0.6224], ["O", 0.089, 0.4459, 0.3578], ["Ta", 0.7151, 0.7587, 0.3487], ["Ta", 0.7226, 0.7443, 0.486], ["O", 0.3302, 0.5322, 0.404], ["O", 0.2036, 0.9695, 0.5711], ["Lu", 0.4244, 0.2696, 0.6836], ["O", 0.8856, 0.0953, 0.8427], ["Ta", 0.7274, 0.48, 0.8362], ["Ta", 0.4328, 0.2713, 0.3536], ["Lu", 0.7704, 0.0345, 0.4003], ["O", 0.0639, 0.05, 0.5168], ["Ta", 0.9378, 0.38, 0.4033], ["Lu", 0.4215, 0.4708, 0.465], ["O", 0.5373, 0.1848, 0.7223], ["O", 0.3505, 0.8391, 0.7922], ["O", 0.593, 0.9361, 0.5865], ["O", 0.0363, 0.9378, 0.8891], ["Lu", 0.7556, 0.537, 0.292], ["Ta", 0.2994, 0.4737, 0.738], ["O", 0.0549, 0.9829, 0.2432], ["O", 0.3165, 0.0185, 0.4719], ["O", 0.7719, 0.2285, 0.3833], ["O", 0.1583, 0.2738, 0.7617], ["Lu", 0.3567, 0.3103, 0.8249], ["O", 0.6936, 0.8375, 0.7906], ["Ta", 0.4447, 0.0452, 0.7774], ["O", 0.8504, 0.5942, 0.8849], ["O", 0.3529, 0.127, 0.8044], ["Lu", 0.0917, 0.8733, 0.5], ["O", 0.1972, 0.5678, 0.7379], ["Lu", 0.4463, 0.7875, 0.4274], ["O", 0.0006, 0.8706, 0.7807], ["Ta", 0.1424, 0.5631, 0.5244], ["O", 0.1006, 0.2563, 0.5881], ["O", 0.0835, 0.2041, 0.3225], ["O", 0.776, 0.365, 0.806], ["O", 0.5899, 0.0022, 0.442], ["O", 0.1777, 0.7396, 0.8847], ["O", 0.2487, 0.0839, 0.3485], ["O", 0.3525, 0.7481, 0.5111], ["O", 0.9894, 0.3926, 0.6681], ["Lu", 0.6642, 0.6179, 0.61], ["Lu", 0.6133, 0.1983, 0.436], ["Lu", 0.0362, 0.9828, 0.3204], ["O", 0.074, 0.7943, 0.6582], ["O", 0.7224, 0.2897, 0.6237], ["O", 0.0422, 0.4269, 0.4696], ["Lu", 0.5998, 0.0923, 0.6572], ["O", 0.8124, 0.5588, 0.5956], ["Lu", 0.0118, 0.2251, 0.6783], ["O", 0.6099, 0.2709, 0.512], ["O", 0.6425, 0.643, 0.2937], ["O", 0.5782, 0.3481, 0.3098], ["O", 0.3086, 0.9509, 0.7144], ["Lu", 0.02, 0.7721, 0.8531], ["O", 0.8006, 0.0998, 0.6452], ["H", 0.9833, 0.539, 0.3226], ["H", 0.0043, 0.9497, 0.2115], ["H", 0.9111, 0.5796, 0.1993], ["H", 0.1266, 0.231, 0.2886], ["H", 0.0622, 0.0317, 0.8898], ["H", 0.7558, 0.8435, 0.8175], ["H", 0.0043, 0.9517, 0.7928], ["H", 0.2437, 0.7956, 0.9105]]}, "structure_after_r2scan": {"lattice_angstrom": [[11.424, 0.0, 0.0], [-5.712, 9.894, 0.0], [0.0, 0.0, 25.53]], "sites_fractional": [["W", 0.125, 0.721, 0.053], ["Se", 0.791, 0.3866, 0.9873], ["Se", 0.7917, 0.3871, 0.1181], ["W", 0.2919, 0.0558, 0.0533], ["Se", 0.9584, 0.7226, 0.988], ["Se", 0.9581, 0.7218, 0.1181], ["W", 0.1263, 0.222, 0.0527], ["Se", 0.7923, 0.8888, 0.9875], ["Se", 0.7922, 0.8884, 0.1185], ["W", 0.2924, 0.5551, 0.0528], ["Se", 0.9592, 0.2214, 0.9873], ["Se", 0.9595, 0.2223, 0.1181], ["W", 0.46, 0.8881, 0.0532], ["Se", 0.1255, 0.5551, 0.9871], ["Se", 0.1253, 0.5544, 0.1182], ["W", 0.4596, 0.3888, 0.053], ["Se", 0.1257, 0.055, 0.9872], ["Se", 0.1255, 0.0559, 0.1185], ["W", 0.626, 0.7215, 0.053], ["Se", 0.2934, 0.3889, 0.9875], ["Se", 0.2926, 0.3886, 0.1183], ["W", 0.7922, 0.055, 0.053], ["Se", 0.4595, 0.7215, 0.9873], ["Se", 0.4592, 0.7211, 0.1184], ["W", 0.6252, 0.2206, 0.053], ["Se", 0.2933, 0.8897, 0.9889], ["Se", 0.2923, 0.8881, 0.1183], ["W", 0.7918, 0.5541, 0.0527], ["Se", 0.4587, 0.2216, 0.9876], ["Se", 0.4591, 0.222, 0.1186], ["W", 0.9589, 0.8893, 0.0529], ["Se", 0.6262, 0.5549, 0.9872], ["Se", 0.6262, 0.5548, 0.1185], ["W", 0.9588, 0.3882, 0.0526], ["Se", 0.6259, 0.0547, 0.9873], ["Se", 0.6258, 0.0547, 0.1186], ["O", 0.4675, 0.4104, 0.7482], ["O", 0.8994, 0.6977, 0.4894], ["O", 0.5127, 0.412, 0.6308], ["O", 0.1293, 0.683, 0.4943], ["O", 0.3259, 0.8163, 0.3869], ["Lu", 0.7846, 0.4654, 0.5181], ["Ta", 0.3086, 0.9628, 0.4007], ["Lu", 0.0851, 0.235, 0.4966], ["O", 0.36, 0.3498, 0.335], ["Ta", 0.2619, 0.9253, 0.6463], ["O", 0.9936, 0.209, 0.4183], ["Lu", 0.9667, 0.4276, 0.7541], ["O", 0.6391, 0.532, 0.5188], ["O", 0.3265, 0.2413, 0.5567], ["O", 0.3598, 0.5, 0.8133], ["Lu", 0.3344, 0.422, 0.5988], ["O", 0.1082, 0.8639, 0.4108], ["O", 0.9221, 0.2062, 0.7548], ["Lu", 0.206, 0.643, 0.8263], ["O", 0.764, 0.8029, 0.559], ["O", 0.2629, 0.3574, 0.6764], ["O", 0.7344, 0.643, 0.4105], ["O", 0.8745, 0.1091, 0.5341], ["Lu", 0.3846, 0.7723, 0.7189], ["O", 0.253, 0.587, 0.5937], ["O", 0.0662, 0.4154, 0.8315], ["O", 0.4626, 0.6355, 0.7115], ["O", 0.232, 0.0862, 0.6562], ["Ta", 0.8093, 0.9876, 0.5864], ["O", 0.8613, 0.9313, 0.3394], ["O", 0.6145, 0.8012, 0.3707], ["O", 0.8531, 0.4371, 0.4412], ["O", 0.589, 0.0782, 0.8247], ["O", 0.0388, 0.6347, 0.7847], ["Ta", 0.4349, 0.7495, 0.5811], ["Lu", 0.9473, 0.7086, 0.7198], ["O", 0.2695, 0.445, 0.5176], ["O", 0.2432, 0.2678, 0.439], ["O", 0.559, 0.679, 0.4736], ["Lu", 0.4343, 0.14, 0.5438], ["Ta", 0.1451, 0.0906, 0.5871], ["Lu", 0.6344, 0.6447, 0.751], ["O", 0.9354, 0.4995, 0.3495], ["Ta", 0.0536, 0.2452, 0.826], ["O", 0.1834, 0.2409, 0.868], ["O", 0.8781, 0.503, 0.6967], ["O", 0.5041, 0.6372, 0.594], ["O", 0.7591, 0.6872, 0.6868], ["O", 0.9071, 0.5364, 0.2325], ["Ta", 0.2196, 0.3457, 0.378], ["O", 0.8281, 0.8972, 0.4536], ["O", 0.9083, 0.7262, 0.3342], ["O", 0.781, 0.6097, 0.7919], ["O", 0.3675, 0.8257, 0.6351], ["O", 0.5617, 0.3808, 0.8597], ["O", 0.4892, 0.1089, 0.3793], ["O", 0.9687, 0.9865, 0.618], ["Ta", 0.8971, 0.4354, 0.6312], ["O", 0.995, 0.4654, 0.5624], ["Lu", 0.7386, 0.0444, 0.7917], ["Lu", 0.9331, 0.6514, 0.4077], ["O", 0.5761, 0.9587, 0.728], ["O", 0.516, 0.3386, 0.42], ["O", 0.4526, 0.0889, 0.6211], ["O", 0.1081, 0.4253, 0.3583], ["Ta", 0.7336, 0.7413, 0.348], ["Ta", 0.742, 0.7325, 0.4874], ["O", 0.3515, 0.5199, 0.4059], ["O", 0.2183, 0.9552, 0.5711], ["Lu", 0.4333, 0.2608, 0.6872], ["O", 0.8948, 0.1009, 0.8494], ["Ta", 0.737, 0.455, 0.8346], ["Ta", 0.4594, 0.2628, 0.3543], ["Lu", 0.7911, 0.0184, 0.3996], ["O", 0.0818, 0.0389, 0.517], ["Ta", 0.9571, 0.364, 0.4039], ["Lu", 0.4408, 0.4558, 0.4685], ["O", 0.5483, 0.1744, 0.7211], ["O", 0.3634, 0.8332, 0.7948], ["O", 0.6091, 0.9211, 0.5895], ["O", 0.9345, 0.8773, 0.8852], ["Lu", 0.7861, 0.5298, 0.2891], ["Ta", 0.3166, 0.4667, 0.7417], ["O", 0.0959, 0.9601, 0.2515], ["O", 0.3365, 0.0079, 0.4728], ["O", 0.7911, 0.2127, 0.3836], ["O", 0.1698, 0.2695, 0.7635], ["Lu", 0.3692, 0.3059, 0.8273], ["O", 0.7109, 0.8378, 0.7916], ["Ta", 0.4542, 0.0382, 0.7771], ["O", 0.8622, 0.5497, 0.8844], ["O", 0.3552, 0.1203, 0.7979], ["Lu", 0.1104, 0.8649, 0.4989], ["O", 0.2173, 0.5639, 0.7435], ["Lu", 0.4657, 0.7697, 0.427], ["O", 0.0188, 0.875, 0.7747], ["Ta", 0.1631, 0.554, 0.5243], ["O", 0.1176, 0.2421, 0.5925], ["O", 0.1036, 0.1833, 0.3275], ["O", 0.7842, 0.346, 0.7982], ["O", 0.61, 0.9845, 0.4421], ["O", 0.1683, 0.768, 0.8779], ["O", 0.2761, 0.0771, 0.3508], ["O", 0.3725, 0.7343, 0.5128], ["O", 0.01, 0.3819, 0.67], ["Lu", 0.6794, 0.6025, 0.6116], ["Lu", 0.636, 0.1807, 0.4379], ["Lu", 0.0603, 0.9617, 0.3267], ["O", 0.0903, 0.7805, 0.6559], ["O", 0.7443, 0.2762, 0.6238], ["O", 0.0658, 0.4183, 0.4695], ["Lu", 0.6193, 0.0824, 0.6587], ["O", 0.8279, 0.5439, 0.5962], ["Lu", 0.0313, 0.2135, 0.6823], ["O", 0.6282, 0.2573, 0.5128], ["O", 0.6659, 0.6287, 0.2919], ["O", 0.6084, 0.3422, 0.3123], ["O", 0.3177, 0.9355, 0.7153], ["Lu", 0.9829, 0.7496, 0.8483], ["O", 0.82, 0.0849, 0.6485], ["H", 0.0047, 0.523, 0.323], ["H", 0.0849, 0.9427, 0.2147], ["H", 0.969, 0.5738, 0.2037], ["H", 0.1371, 0.2053, 0.292], ["H", 0.9481, 0.9673, 0.885], ["H", 0.7819, 0.8489, 0.8157], ["H", 0.1052, 0.9576, 0.7762], ["H", 0.2322, 0.842, 0.8992]]}, "definitions": "The barrier for holes is the channel's valence edge less the insulator's, and that for electrons is the insulator's conduction edge less the channel's. By our own rule, the glass's valence edge passes over one filled level for every 20 anions, which in oxides usually puts it 0.2 to 0.7 eV under the highest, and with nitrogen can put it further. Its conduction edge passes over up to as many empty levels that are spread over fewer than ten atoms.", "run_times": ["r²SCAN and HSE06 on the channel in our DFT code, 2 runs (3 to 12 atoms): 24 to 45 s each on 16 vCPUs (AMD EPYC, Intel Xeon).", "melt, quench and vibrations of the glass with PET-MAD, 6 runs (99 atoms): 1,550 to 3,095 s each on 4 vCPUs (AMD EPYC).", "r²SCAN relaxation of the glass in our DFT code, 6 runs (99 atoms): 196 to 558 s each on 16 vCPUs (AMD EPYC, Intel Xeon).", "levels of the glass in our DFT code, once with HSE06 and twice with dielectric-dependent PBE0, 6 runs (99 atoms): 344 to 641 s each on 16 vCPUs (AMD EPYC).", "melt and quench of the film with PET-MAD, 16 runs (128 atoms): 2,063 to 2,522 s each on 4 vCPUs (AMD EPYC).", "relaxation of the sheet on the film with PET-MAD and D3, 16 runs (164 atoms): 469 to 928 s each on 4 vCPUs (AMD EPYC).", "r²SCAN+rVV10 relaxation of the stack in our DFT code, 16 runs (164 atoms): 103 to 261 s each on 16 vCPUs (AMD EPYC)."]}